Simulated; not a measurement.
{"formula": "La3YO6", "space_group": "R-3", "property": "band gap under pressure", "method": {"name": "r²SCAN, from cells of slightly less and more volume with the shape and atoms relaxed, at 0 K", "program": "dft", "known_error": "In our tests of r²SCAN on nine mostly stiff crystals without moments, the gap's dE/d ln V was on average 1.0 eV from the measured one and its dE/dP 7 meV per GPa, though a soft crystal's error per GPa can be many times that."}, "notes": ["The remaining notes are on the crystal's structure and ground state.", "The gap in r²SCAN is typically 20 to 30% too narrow, by our tests."], "caution": "The crystal's structure or ground state is in some doubt; see the notes after the results.", "structure": {"cell": {"a": 10.145, "c": 11.786}, "sites": [["La", "18f", 0.0384, 0.2661, 0.2089], ["Y", "3a", 0, 0, 0], ["Y", "3b", 0, 0, 0.5], ["O", "18f", 0.0273, 0.1845, 0.8776], ["O", "18f", 0.0304, 0.2122, 0.4057]], "relaxed_in": "r²SCAN", "starting_structure": "a calculated one from the Alexandria database"}, "values": {"gap_slope_with_pressure_meV_per_GPa": 21.9, "gap_slope_with_log_volume_eV": -2.73, "least_direct_gap_slope_with_log_volume_eV": -2.59, "hydrostatic_bulk_modulus_GPa": 125}, "ground_state": {"method": "r²SCAN", "program": "dft", "energy_above_hull_meV_per_atom": 4, "band_gap_eV": 4.31, "magnetic_order": "none"}, "notes_on_the_results": {"notes": ["With 2% less and more volume (steps of 0.02 in ln V), and the shape and atoms relaxed, the pressure changes by +2.60 and −2.38 GPa, which is a bulk modulus of 125 GPa. Each 1% of volume changes a by 0.29% and c by 0.42%.", "The r²SCAN gap changes by +54 meV when squeezed and by −55 meV when stretched, so dE/d ln V is −2.73 eV and dE/dP is 21.9 meV per GPa.", "The least direct gap changes by +51 meV when squeezed and by −53 meV when stretched, so its dE/d ln V is −2.59 eV and its dE/dP is 20.8 meV per GPa.", "The remaining notes are on the crystal's structure and ground state.", "Learned potentials relaxed some other structures of this formula and put them higher, and DFT didn't calculate them, so one may still be lower."]}, "run_times": {"this_property": ["r²SCAN relaxation in a fixed cell, 5 runs (20 atoms, 112 k-points): from 11 s (2 steps) to 65 s (6 steps) on 16 vCPUs, summing to 2.2 min.", "r²SCAN single point with band energies, 3 runs (20 atoms, 32 k-points): from 5 s (bands at 28 k-points) to 5 s (bands at 29 k-points) on 16 vCPUs (AMD EPYC), summing to 15 s.", "Together these used 40 vCPU-minutes."]}}